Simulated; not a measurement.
{"formula": "NaAg4Br6", "space_group": "Amm2", "property": "optical response and colour of a metal", "method": {"name": "r²SCAN+rVV10", "program": "dft", "known_error": "In our tests on 21 metals, its reflectance near 633 nm missed the measured one by 4 percentage points in the median, but by 19 to 28 in copper, TiN and AuAl₂, and in an earlier test by 38 in VN."}, "notes": ["The spectrum is that of independent particles, without local fields or spin–orbit coupling. The free electrons' damping isn't calculated, but taken as 0.1 eV. The transitions between bands are smeared by 0.1 eV, and their lifetimes, which would smooth peaks and dips, are left out.", "A reflectance is a flat surface's at normal incidence, and the colour is that of its mirror reflection in daylight. They and ε are means over polarisations. The film is free-standing and has that mean ε, and the sunlight is AM1.5G. The sphere is far smaller than the wavelength, and a value for a range is a mean over photon energy. The dip is the lowest clear local minimum from 390 to 750 nm, and its place is only rough.", "r²SCAN+rVV10 puts the filled d bands of Ag too high, so any transitions from them begin too low, in a true metal by some tenths of an eV.", "The lowest plasmon is taken as the first energy at which ε₁ rises through zero with an ε₂ under 2, or under 5 if that zero is sharp. The strongest peak of energy loss can lie far higher."], "caution": "The crystal's structure or ground state is in some doubt; see the notes after the results.", "structure": {"cell": {"a": 5.905, "b": 5.566, "c": 16.734}, "sites": [["Na", "2a", 0, 0, 0], ["Ag", "2a", 0, 0, 0.3277], ["Ag", "2a", 0, 0, 0.6601], ["Ag", "2b", 0.5, 0, 0.5004], ["Ag", "2b", 0.5, 0, 0.8239], ["Br", "2a", 0, 0, 0.1668], ["Br", "2a", 0, 0, 0.4933], ["Br", "2a", 0, 0, 0.8273], ["Br", "2b", 0.5, 0, 0.3349], ["Br", "2b", 0.5, 0, 0.6621], ["Br", "2b", 0.5, 0, 0.9899]], "relaxed_in": "r²SCAN+rVV10", "starting_structure": "a calculated one from the Alexandria database"}, "values": {"unscreened_plasma_energy_of_free_electrons_eV": 1.98, "least_unscreened_plasma_energy_over_polarisations_eV": 0.67, "polarisation_of_plasmon_and_onset": "along b", "lowest_plasmon_eV": 1.64, "interband_onset_eV": null, "width_of_clear_window_above_plasmon_eV": 2.09, "reflectance_percent": {"450 nm": 11, "550 nm": 8, "633 nm": 6, "650 nm": 5}, "permittivity_at_633_nm": {"ε1": 2.6, "ε2": 0.19}, "dip_in_reflectance": {"wavelength_nm": 690, "reflectance_percent": 4}, "interband_ε2": {"0.5 eV": 8.4, "0.75 eV": 8.8, "1 eV": 5.2, "1.25 eV": 1.4, "1.5 eV": 0.36, "2 eV": 0.14, "3 eV": 0.08, "5 eV": 4.8}, "colour_CIELAB": {"L*": 34, "a*": -3, "b*": -10, "C*": 11}, "sunlight_absorbed_by_an_opaque_piece_percent": 74, "daylight_through_a_10_nm_film_percent": 97, "width_of_hyperbolic_range_eV": 0.85, "absorption_of_a_small_sphere_in_water_um2_per_um3": {"400 to 700 nm": 0.88, "700 to 1350 nm": 19}, "mean_interband_ε2_from_800_to_2500_nm": 4.7}, "ground_state": {"method": "r²SCAN+rVV10", "program": "dft", "energy_above_hull_meV_per_atom": 20, "magnetic_order": "none"}, "notes_on_the_results": {"notes": ["The free electrons' plasma energy is 1.98 eV (0.7 along a, 3.2 along b and 1.2 along c). The plasmon is given for light polarised along b, where the crystal conducts best. With the transitions between bands, the lowest plasmon lies at 1.64 eV, where that polarisation's ε₁ rises through zero and ε₂, with the free electrons' part, is 0.37. By axis, the lowest plasmons are: 0.63 eV along a, 1.64 eV along b and 1.62 eV (a zero at 0.26 eV is too damped) along c.", "Up to 8 eV, the mean ε₂ of the transitions between bands has a local peak of 6.4 at 5.2 eV. For light polarised along b, the ε₂ of the transitions between bands is already over 1 at 0.3 eV, the lowest energy that is looked at, so no onset is given. But it falls under 1 higher up. Counting only energies below 5 eV, it stays there longest from 1.09 eV, and that stretch ends at 3.73 eV. It stays under 1 from the plasmon up to 3.73 eV, which is a clear window of 2.09 eV.", "At 633 nm, by axis, ε is 4.3 + 0.06i along a, 1.6 + 0.24i along b and 2.0 + 0.28i along c. Depending on the polarisation, it reflects 12% along a, 2% along b and 3% along c, a contrast of 10 points.", "Between 0.5 and 5 eV, a small sphere of it in water absorbs with its most prominent peak at 1.26 eV, where its cross-section for each volume is 64 μm² per μm³ and ε is −3.3 + 0.80i for the polarisation that absorbs most. The sphere's plasmon needs ε₁ near −3.5 and a small ε₂.", "From 0.70 eV to 1.55 eV the crystal is hyperbolic: ε₁ is negative for one polarisation and positive for another, and in both larger in size than ε₂. The loss matters least at 1.28 eV, where ε is 3.3 + 0.24i along a, −3.1 + 0.74i along b and −4.7 + 2.9i along c. Its lower end is set by the positive ε₁, and just beyond it ε is 0.92 + 0.97i along a. Its upper end is set by the negative ε₁, and just beyond it ε is −0.44 + 0.47i along b.", "The remaining notes are on the crystal's structure and ground state.", "The crystal's relaxation began in space group P1 with 11 atoms in the primitive cell, and ended within 0.03 Å of the higher symmetry of space group Amm2.", "The ground state's Fermi level lies about 0.2 eV below a gap of about 1.9 eV, with 1 hole between them for every 11 atoms.", "By the formula's charges, there are holes on its Ag or its anions, which r²SCAN+rVV10 may spread too far. So the real crystal may have moments or a gap, as most other salts with such holes do in our calculations."]}, "run_times": {"this_property": ["r²SCAN+rVV10 single point with independent-particle optics (11 atoms, 216 k-points, 108-point k-mesh for the optics, 141 bands, k·p interpolation between the k-points): 64 s on 16 vCPUs (Intel Xeon)."]}}